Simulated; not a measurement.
{"series": "On HfF₄(100), BCl₃ hands one Cl after another to one Hf atom", "what_changes": "the number that the atom has already", "about": "These values are gathered from the members' own records, and the series may have further members that aren't given here. A pair of members is compared in the methods that have both. The methods disagree on it if two put it in opposite orders, each by more than any stated margin, and it's otherwise too close to tell if one is within that margin. Signs are counted likewise. A percentage is null where the mean size is within the margin. Agreement between methods doesn't show that they're right.", "quantities": [{"quantity": "the saddle's energy from the gas, in eV", "methods_and_checks": ["A model of a step in thermal atomic layer etching. Materials and reagents are varied systematically, so this pair needn't be a known or workable etch. A star marks what is bound to the surface. Each gas is the one written molecule, though some would condense or form dimers, as those of Al and Ga do strongly. Plane-wave PAW DFT on slabs in the DFT code, with no zero-point terms. A learned potential proposed the structures, r²SCAN+rVV10 converged them, and any other method is a single point on those. This sort missed our check against the temperatures at which chlorosilanes begin to exchange Cl for F on fluoride powders, which tests only an order. Over 14 cases, the path's highest point over the free reagent in r²SCAN+rVV10 put 16 of 22 like pairs (73%) in the measured order, where the mark was 75% and chance gives 50%. No other reagent or sort of surface was tested. Si(CH₃)₄, which doesn't react, lay above SiCl₄ on 5 of the 5 fluorides that have both values, where the mark was 5 of 6. No single step's measured barrier was found. RPBE has no dispersion term, so can put a state that dispersion binds, as it does a large adsorbed molecule, far too high. The methods' agreement is therefore also counted without it. A search with twice the effort and another seed led DFT to a highest saddle or a product over 0.1 eV lower in 8 of 28 repeated cases (by up to 1.19 eV), and to another sort of outcome in 3. On bare oxides alone, it found a lower one in 4 of 7. "], "members": [{"member": "0", "note": "F* + BCl₃ → Cl* + BFCl₂. B goes to a terminal F of the same Hf atom.", "r²SCAN+rVV10": -0.31, "HSE06-D3(BJ)": -0.24, "rev-vdW-DF2": -0.13, "RPBE": 0.68, "ωB97M-V": -0.33}, {"member": "1", "note": "F* + BCl₃ → Cl* + BFCl₂. B goes to a bridging F of the same Hf atom. The path rises with no saddle."}, {"member": "2", "note": "F* + BCl₃ → Cl* + BFCl₂. B goes to a terminal F that isn't bonded to that Hf atom. The forms with several ligands are from one search alone. Its starting surface lies 0.1 eV above its lowest form. Its starting surface may be metastable. Its own record lists a doubt.", "r²SCAN+rVV10": 0.2, "HSE06-D3(BJ)": 0.31, "rev-vdW-DF2": 0.49, "RPBE": 1.67, "ωB97M-V": 0.16}], "agreement": {"margin": 0.03, "all methods but RPBE": {"on_each_member's_sign": {"agree": 2, "disagree": 0}, "on_each_pair's_order": {"agree": 1, "disagree": 0}}, "all methods": {"on_each_member's_sign": {"agree": 1, "disagree": 1}, "on_each_pair's_order": {"agree": 1, "disagree": 0}}, "HSE06-D3(BJ) against r²SCAN+rVV10": {"on_each_member's_sign": {"agree": 2, "disagree": 0}, "on_each_pair's_order": {"agree": 1, "disagree": 0}, "mean_difference": 0.09, "mean_absolute_difference_as_percent_of_the_mean_size": 35.3, "mean_absolute_difference_in_changes_between_members_as_percent_of_their_mean_size": 7.8}, "rev-vdW-DF2 against r²SCAN+rVV10": {"on_each_member's_sign": {"agree": 2, "disagree": 0}, "on_each_pair's_order": {"agree": 1, "disagree": 0}, "mean_difference": 0.235, "mean_absolute_difference_as_percent_of_the_mean_size": 92.2, "mean_absolute_difference_in_changes_between_members_as_percent_of_their_mean_size": 21.6}, "ωB97M-V against r²SCAN+rVV10": {"on_each_member's_sign": {"agree": 2, "disagree": 0}, "on_each_pair's_order": {"agree": 1, "disagree": 0}, "mean_difference": -0.03, "mean_absolute_difference_as_percent_of_the_mean_size": 11.8, "mean_absolute_difference_in_changes_between_members_as_percent_of_their_mean_size": 3.9}, "RPBE against r²SCAN+rVV10": {"on_each_member's_sign": {"agree": 1, "disagree": 1}, "on_each_pair's_order": {"agree": 1, "disagree": 0}, "mean_difference": 1.23, "mean_absolute_difference_as_percent_of_the_mean_size": 482.4, "mean_absolute_difference_in_changes_between_members_as_percent_of_their_mean_size": 94.1}}}, {"quantity": "the adsorption energy, in eV", "methods_and_checks": ["A model of a step in thermal atomic layer etching. Materials and reagents are varied systematically, so this pair needn't be a known or workable etch. A star marks what is bound to the surface. Each gas is the one written molecule, though some would condense or form dimers, as those of Al and Ga do strongly. Plane-wave PAW DFT on slabs in the DFT code, with no zero-point terms. A learned potential proposed the structures, r²SCAN+rVV10 converged them, and any other method is a single point on those. This sort missed our check against the temperatures at which chlorosilanes begin to exchange Cl for F on fluoride powders, which tests only an order. Over 14 cases, the path's highest point over the free reagent in r²SCAN+rVV10 put 16 of 22 like pairs (73%) in the measured order, where the mark was 75% and chance gives 50%. No other reagent or sort of surface was tested. Si(CH₃)₄, which doesn't react, lay above SiCl₄ on 5 of the 5 fluorides that have both values, where the mark was 5 of 6. No single step's measured barrier was found. RPBE has no dispersion term, so can put a state that dispersion binds, as it does a large adsorbed molecule, far too high. The methods' agreement is therefore also counted without it. A search with twice the effort and another seed led DFT to a highest saddle or a product over 0.1 eV lower in 8 of 28 repeated cases (by up to 1.19 eV), and to another sort of outcome in 3. On bare oxides alone, it found a lower one in 4 of 7. "], "members": [{"member": "0", "note": "F* + BCl₃ → Cl* + BFCl₂.", "r²SCAN+rVV10": -0.6, "HSE06-D3(BJ)": -0.5, "rev-vdW-DF2": -0.37, "RPBE": 0.53, "ωB97M-V": -0.61}, {"member": "1", "note": "F* + BCl₃ → Cl* + BFCl₂. The gas is bound as an adduct, by its B to the surface's F. Its own record lists a doubt.", "r²SCAN+rVV10": -0.62, "HSE06-D3(BJ)": -0.54, "rev-vdW-DF2": -0.32, "RPBE": 0.81, "ωB97M-V": -0.65}, {"member": "2", "note": "F* + BCl₃ → Cl* + BFCl₂. The forms with several ligands are from one search alone. Its starting surface lies 0.1 eV above its lowest form. Its starting surface may be metastable. Its own record lists a doubt. In the adsorbed complex one of the surface's F atoms has also moved 1.7 Å, and bonded to the reacting atom. ", "r²SCAN+rVV10": -0.64, "HSE06-D3(BJ)": -0.5, "rev-vdW-DF2": -0.34, "RPBE": 0.75, "ωB97M-V": -0.72}], "agreement": {"margin": 0.03, "all methods but RPBE": {"on_each_member's_sign": {"agree": 3, "disagree": 0}, "on_each_pair's_order": {"agree": 0, "disagree": 2, "too_close_to_tell": 1}}, "all methods": {"on_each_member's_sign": {"agree": 0, "disagree": 3}, "on_each_pair's_order": {"agree": 0, "disagree": 3}}, "HSE06-D3(BJ) against r²SCAN+rVV10": {"on_each_member's_sign": {"agree": 3, "disagree": 0}, "on_each_pair's_order": {"agree": 0, "disagree": 0, "too_close_to_tell": 3}, "mean_difference": 0.107, "mean_absolute_difference_as_percent_of_the_mean_size": 17.2, "mean_absolute_difference_in_changes_between_members_as_percent_of_their_mean_size": null}, "rev-vdW-DF2 against r²SCAN+rVV10": {"on_each_member's_sign": {"agree": 3, "disagree": 0}, "on_each_pair's_order": {"agree": 0, "disagree": 0, "too_close_to_tell": 3}, "mean_difference": 0.277, "mean_absolute_difference_as_percent_of_the_mean_size": 44.6, "mean_absolute_difference_in_changes_between_members_as_percent_of_their_mean_size": null}, "ωB97M-V against r²SCAN+rVV10": {"on_each_member's_sign": {"agree": 3, "disagree": 0}, "on_each_pair's_order": {"agree": 1, "disagree": 0, "too_close_to_tell": 2}, "mean_difference": -0.04, "mean_absolute_difference_as_percent_of_the_mean_size": 6.5, "mean_absolute_difference_in_changes_between_members_as_percent_of_their_mean_size": null}, "RPBE against r²SCAN+rVV10": {"on_each_member's_sign": {"agree": 0, "disagree": 3}, "on_each_pair's_order": {"agree": 0, "disagree": 1, "too_close_to_tell": 2}, "mean_difference": 1.32, "mean_absolute_difference_as_percent_of_the_mean_size": 212.4, "mean_absolute_difference_in_changes_between_members_as_percent_of_their_mean_size": null}}}, {"quantity": "the reaction energy, in eV", "methods_and_checks": ["A model of a step in thermal atomic layer etching. Materials and reagents are varied systematically, so this pair needn't be a known or workable etch. A star marks what is bound to the surface. Each gas is the one written molecule, though some would condense or form dimers, as those of Al and Ga do strongly. Plane-wave PAW DFT on slabs in the DFT code, with no zero-point terms. A learned potential proposed the structures, r²SCAN+rVV10 converged them, and any other method is a single point on those. This sort missed our check against the temperatures at which chlorosilanes begin to exchange Cl for F on fluoride powders, which tests only an order. Over 14 cases, the path's highest point over the free reagent in r²SCAN+rVV10 put 16 of 22 like pairs (73%) in the measured order, where the mark was 75% and chance gives 50%. No other reagent or sort of surface was tested. Si(CH₃)₄, which doesn't react, lay above SiCl₄ on 5 of the 5 fluorides that have both values, where the mark was 5 of 6. No single step's measured barrier was found. RPBE has no dispersion term, so can put a state that dispersion binds, as it does a large adsorbed molecule, far too high. The methods' agreement is therefore also counted without it. A search with twice the effort and another seed led DFT to a highest saddle or a product over 0.1 eV lower in 8 of 28 repeated cases (by up to 1.19 eV), and to another sort of outcome in 3. On bare oxides alone, it found a lower one in 4 of 7. "], "members": [{"member": "0", "note": "F* + BCl₃ → Cl* + BFCl₂.", "r²SCAN+rVV10": -0.37, "HSE06-D3(BJ)": -0.39, "rev-vdW-DF2": -0.3, "RPBE": -0.18, "ωB97M-V": -0.39}, {"member": "1", "note": "F* + BCl₃ → Cl* + BFCl₂. The surface after is in the lowest form that was found with the ligand on that atom, and not the path's own. Its own record lists a doubt.", "r²SCAN+rVV10": -0.24, "rev-vdW-DF2": -0.16, "RPBE": 0.07, "HSE06-D3(BJ)": -0.28, "ωB97M-V": -0.3}, {"member": "2", "note": "F* + BCl₃ → Cl* + BFCl₂. Its starting surface may be metastable. The surfaces before and after are each in the lowest form that was found with the ligand on that atom, and not the path's own. Its own record lists a doubt.", "r²SCAN+rVV10": -0.01, "rev-vdW-DF2": 0.04, "RPBE": 0.26, "HSE06-D3(BJ)": -0.05, "ωB97M-V": -0.03}], "agreement": {"margin": 0.03, "all methods but RPBE": {"on_each_member's_sign": {"agree": 2, "disagree": 1}, "on_each_pair's_order": {"agree": 3, "disagree": 0}}, "all methods": {"on_each_member's_sign": {"agree": 1, "disagree": 2}, "on_each_pair's_order": {"agree": 3, "disagree": 0}}, "HSE06-D3(BJ) against r²SCAN+rVV10": {"on_each_member's_sign": {"agree": 2, "disagree": 0, "too_close_to_tell": 1}, "on_each_pair's_order": {"agree": 3, "disagree": 0}, "mean_difference": -0.0333, "mean_absolute_difference_as_percent_of_the_mean_size": 16.1, "mean_absolute_difference_in_changes_between_members_as_percent_of_their_mean_size": 5.6}, "rev-vdW-DF2 against r²SCAN+rVV10": {"on_each_member's_sign": {"agree": 2, "disagree": 0, "too_close_to_tell": 1}, "on_each_pair's_order": {"agree": 3, "disagree": 0}, "mean_difference": 0.0667, "mean_absolute_difference_as_percent_of_the_mean_size": 32.3, "mean_absolute_difference_in_changes_between_members_as_percent_of_their_mean_size": 8.3}, "ωB97M-V against r²SCAN+rVV10": {"on_each_member's_sign": {"agree": 2, "disagree": 0, "too_close_to_tell": 1}, "on_each_pair's_order": {"agree": 3, "disagree": 0}, "mean_difference": -0.0333, "mean_absolute_difference_as_percent_of_the_mean_size": 16.1, "mean_absolute_difference_in_changes_between_members_as_percent_of_their_mean_size": 11.1}, "RPBE against r²SCAN+rVV10": {"on_each_member's_sign": {"agree": 1, "disagree": 1, "too_close_to_tell": 1}, "on_each_pair's_order": {"agree": 3, "disagree": 0}, "mean_difference": 0.257, "mean_absolute_difference_as_percent_of_the_mean_size": 124.2, "mean_absolute_difference_in_changes_between_members_as_percent_of_their_mean_size": 33.3}}}]}